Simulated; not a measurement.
{"property": "binding energies and charge levels of a defect pair", "host": "silicon", "formula": "Si", "space_group": "Fd-3m", "defect": "Al on a site of Si next to In on a site of Si", "symbol": "Al_Si–In_Si", "method": "The defects' values and the gaps are calculated by DFT, and not measured. The main ones are the hybrid HSE06's, with r²SCAN's beside them where those were obtained. The program is the DFT code, a plane-wave PAW code, at 420 eV, with one mean-value k-point in each supercell. In every functional the cell is held at r²SCAN's lattice, and the host's sites and the distances between them are r²SCAN's. At each charge r²SCAN relaxed many starts in the small cell (sites, bonds made or broken, spins and random moves), and the best of those in the main cell. HSE06 then relaxed the best few at the charges that might be stable, with further starts where a carrier might settle on one atom. In the main cell the lowest states' energies add r²SCAN's change from that k-point to a 2×2×2 mesh. Charged cells have Kumagai and Oba's correction (Phys. Rev. B 89, 195205), by our own code, with the static permittivity. Band edges are the perfect crystal's in the same functional, a hybrid's from a coarse mesh plus r²SCAN's change to a fine one, and they aren't shifted to the measured gap. As a check of the size, r²SCAN's lowest structures were relaxed again in the large cell. There is no spin–orbit coupling, dispersion term or vibrational energy. Each run's spin is collinear and fixed. Open shells with no net spin were tried only on dangling bonds in a covalent crystal, or where some moments had turned over by themselves. Holes on separate anions were mostly tried only with parallel spins, so their net spin is undecided.", "known_error": "Against 60 measured levels of pairs, most of them in Si and none a deep one in an oxide, this method's HSE06 missed by 0.09 eV on average and by at most 0.42, so close levels or spins may be in the wrong order, and 14 of the 60 came out metastable or at or beyond a band's edge. Against 18 measured binding energies HSE06 missed by 0.21 eV on average and by at most 0.74, nearly always binding too strongly. Other functionals' values weren't checked against measurements. Levels in wide-gap oxides and nitrides are probably less sure, since they move with the share of exact exchange. The large cell moved about 95% of r²SCAN's levels and bindings by 0.09 eV or less, though it tends to move a layered host's further. Searching 61 defects again, with three times the random moves, found a lower state in HSE06 for 5 of them, by 0.2 to 0.5 eV, and at 7 of 183 stable charges.", "definitions": "The two parts are nearest neighbours of their kinds of site, and an interstitial lies beside its partner or on an atom beside it. A binding energy is the separate parts' energy less the pair's, so it's positive where they attract. At a fixed charge the parts share it in the cheapest way that their counted states allow, which may leave a hole (h⁺) or an electron (e⁻) to the crystal. At a given Fermi level each has its own stable charge, and electrons come and go at that level. A neutral defect is the lowest of its neutral state and its charged ones with their carriers given to the crystal, at the band's edge or self-trapped. Each charge has the lowest sites, shape and spin that were found for it, so a level may join states on unlike sites. Levels are thermodynamic. Stable charges, structures and unlabelled values are HSE06's. A level at or just beyond an edge is of a localised state, and may lie inside the real gap, above all where HSE06's is too narrow. Another functional's values are for the same charges, from its own valence band, and may lie outside its own gap. They're left out where no such state was obtained in it, or its lowest isn't counted. A state isn't counted if a carrier has over 30% of its weight spread on the far half of the atoms, so shallow, hydrogen-like levels are missing, and such a donor or acceptor shows as charged across the gap. Nor is one in which the host breaks down at an extreme charge, by joining its anions with more holes than the parts bring or by further atoms leaving their sites, though most that have a milder charge's shape do count, as do most pairs with v_O at +2. Such states weren't searched in full. A state's energy is its cell's less the perfect cell's, with its electrons exchanged at the valence band's top and no reservoir for its atoms. Its nearest atoms are in Å from its middle. An atom's moment is the spin in its share of the cell, which can be a neighbour's dangling bond's. A small v is a vacancy.", "notes_with_values_in_HSE06_unless_they_name_another_method": [], "band_gap_eV": {"HSE06": 1.14, "r2SCAN": 0.77}, "binding_energies": {"at_fixed_charge": [{"reaction": "Al_Si(-1) + In_Si(0) + h⁺ → Al_Si–In_Si(0)", "binding_eV": {"HSE06": 0.89}}, {"reaction": "Al_Si(-1) + In_Si(0) → Al_Si–In_Si(-1)", "binding_eV": {"HSE06": 0.26}}, {"reaction": "Al_Si(-1) + In_Si(-1) → Al_Si–In_Si(-2)", "binding_eV": {"HSE06": -0.73, "r2SCAN": -0.7, "r2SCAN_in_the_large_cell": -0.68}}], "by_fermi_level_in_HSE06": [{"fermi_level": "the valence band's top", "reaction": "Al_Si(-1) + In_Si(0) → Al_Si–In_Si(0) + e⁻", "binding_eV": {"HSE06": 0.89}}, {"fermi_level": "mid-gap", "reaction": "Al_Si(-1) + In_Si(-1) → Al_Si–In_Si(0) + 2 e⁻", "binding_eV": {"HSE06": -0.12}}, {"fermi_level": "the conduction band's bottom", "reaction": "Al_Si(-1) + In_Si(-1) → Al_Si–In_Si(-2)", "binding_eV": {"HSE06": -0.73}}], "between_neutral_defects_in_HSE06": {"binding_eV": {"HSE06": 0.89}, "with_their_carriers_in_the_crystal": ["Al_Si(-1)"]}, "further_apart_in_r2SCAN": {"charge": -2, "about": "Some pairings beyond nearest neighbours, on the nearest pair's kinds of site, each relaxed once at its spin, with no search. A negative energy means that it's bound more strongly.", "pairings": [{"sites_apart_Å": 3.85, "energy_above_the_nearest_pair_eV": {"r2SCAN": -0.39}}, {"sites_apart_Å": 4.52, "energy_above_the_nearest_pair_eV": {"r2SCAN": -0.49}}, {"sites_apart_Å": 5.45, "energy_above_the_nearest_pair_eV": {"r2SCAN": -0.5}}]}}, "stable_charges_in_HSE06": [0, -1, -2], "charge_transition_levels": [{"transition": "(0/-1)", "above_valence_band_eV": {"HSE06": 0.63, "r2SCAN": 0.38, "r2SCAN_in_the_large_cell": 0.4}, "below_conduction_band_in_HSE06_eV": 0.52}, {"transition": "(-1/-2)", "above_valence_band_eV": {"HSE06": 1.13, "r2SCAN": 0.91, "r2SCAN_in_the_large_cell": 0.89}, "below_conduction_band_in_HSE06_eV": 0.01}], "parts_alone": {"Al_Si": {"stable_charges_in_HSE06": [-1], "charge_transition_levels": []}, "In_Si": {"stable_charges_in_HSE06": [0, -1], "charge_transition_levels": [{"transition": "(0/-1)", "above_valence_band_eV": {"HSE06": 0.14}, "below_conduction_band_in_HSE06_eV": 1.01}]}}, "states": [{"method": "HSE06, with r²SCAN's change to the finer mesh in its energy", "charge": 0, "stable_for_fermi_levels_eV": [0.0, 0.63], "net_spin_μB": 0, "structure": "One Al lies 0.40 Å from a 4-fold site of Si, with 3 Si at 2.39 Å and 1 In at 3.01 Å. One In lies on a 4-fold site of Si, with 3 Si at 2.50 to 2.51 Å and 1 Al at 3.01 Å. Those two atoms are 3.01 Å apart.", "energy_eV": {"HSE06": -4864.645}, "of_which_Kumagai_Oba_correction_eV": 0, "nearest_atoms": ["Al -0.87 0.86 0.87", "In 0.87 -0.86 -0.87", "Si -2.05 -0.85 2.05", "Si 0.86 2.03 2.03", "Si -2.03 2.03 -0.86", "Si 2.18 0.82 -2.18", "Si -0.83 -2.17 -2.17", "Si 2.17 -2.17 0.83"], "next_state_found": {"method": "HSE06", "higher_by_eV": {"HSE06": 0.48}, "net_spin_μB": 2, "structure": "One Al lies on a 4-fold site of Si, with 3 Si at 2.39 to 2.41 Å and 1 In at 2.69 Å. One In lies on a 4-fold site of Si, with 3 Si at 2.50 to 2.55 Å and 1 Al at 2.69 Å. Those two atoms are 2.69 Å apart. Its largest moments, in μB, are 0.32 on In, 0.29 on Al, 0.14 on Si and 0.14 on Si."}}, {"method": "HSE06, with r²SCAN's change to the finer mesh in its energy", "charge": -1, "stable_for_fermi_levels_eV": [0.63, 1.13], "net_spin_μB": 1, "structure": "One Al lies on a 4-fold site of Si, with 3 Si at 2.40 Å and 1 In at 2.71 Å. One In lies on a 4-fold site of Si, with 3 Si at 2.51 Å and 1 Al at 2.71 Å. Those two atoms are 2.71 Å apart. Its largest moments, in μB, are 0.28 on Al and 0.26 on In.", "energy_eV": {"HSE06": -4864.018}, "of_which_Kumagai_Oba_correction_eV": 0.072, "nearest_atoms": ["Al -0.78 0.78 0.78", "In 0.78 -0.78 -0.78", "Si -2.06 -0.79 2.06", "Si -2.06 2.06 -0.80", "Si 0.80 2.06 2.06", "Si 2.16 -2.16 0.79", "Si 2.17 0.79 -2.17", "Si -0.79 -2.16 -2.16"]}, {"method": "HSE06, with r²SCAN's change to the finer mesh in its energy", "charge": -2, "stable_for_fermi_levels_eV": [1.13, 1.14], "net_spin_μB": 0, "structure": "One Al lies on a 4-fold site of Si, with 3 Si at 2.39 Å and 1 In at 2.55 Å. One In lies on a 4-fold site of Si, with 3 Si at 2.51 Å and 1 Al at 2.55 Å. Those two atoms are 2.55 Å apart.", "energy_eV": {"HSE06": -4862.887}, "of_which_Kumagai_Oba_correction_eV": 0.346, "nearest_atoms": ["Al 0.73 0.74 -0.74", "In -0.73 -0.74 0.74", "Si 2.05 2.05 0.77", "Si 2.05 -0.77 -2.05", "Si -0.77 2.05 -2.05", "Si 0.72 -2.19 2.19", "Si -2.19 0.72 2.19", "Si -2.18 -2.19 -0.72"]}], "search": {"charges_tried": [-4, -3, -2, -1, 0, 1, 2], "r2SCAN_relaxations_in_the_small_cell": 234, "r2SCAN_relaxations_in_the_main_cell": 16, "HSE06_relaxations": 9}, "host_crystal": {"lattice": "relaxed in r²SCAN", "primitive_cell_Å": ["0.0000 2.7221 -2.7221", "-2.7221 -2.7221 0.0000", "0.0000 2.7221 2.7221"], "atoms_Å": ["Si -2.0415 0.6805 -2.0416", "Si -0.6805 2.0416 2.0416"], "static_permittivity_in_r2SCAN_xx_yy_zz": [11.7, 11.7, 11.7], "supercells": {"small": {"atoms": 64, "nearest_image_Å": 10.9}, "main": {"atoms": 216, "nearest_image_Å": 16.3, "matrix": [[-3, -6, -3], [-3, 0, 3], [-3, 0, -3]], "k_point": [0.23, -0.23, -0.25]}, "large": {"atoms": 512, "nearest_image_Å": 21.8}}}, "run_times": ["search of many r²SCAN relaxations, four at a time, in the small cell, 11 runs (64 atoms): 233 to 904 s each on 16 vCPUs (AMD EPYC).", "r²SCAN relaxation, in the main cell, 20 runs: 70 to 366 s each on 8 vCPUs (AMD EPYC, Intel Xeon).", "HSE06 band edges, in the primitive cell (2 atoms): 7 s on 32 vCPUs (AMD EPYC).", "r²SCAN band edges, in the primitive cell, 2 runs (2 atoms): 6 to 14 s each on 32 vCPUs (AMD EPYC).", "HSE06 relaxation, in the main cell, 10 runs: 7 to 22 s each on one H100.", "r²SCAN single point, in the main cell on 2×2×2 k-points, 11 runs: 83 to 837 s each on 16 vCPUs (AMD EPYC, Intel Xeon).", "r²SCAN single point, in the main cell, 3 runs: 63 to 153 s each on 8 vCPUs (AMD EPYC).", "r²SCAN relaxation, in the large cell: 113 s on 32 vCPUs (AMD EPYC).", "r²SCAN relaxation, in the large cell, 3 runs: 8 to 16 s each on one H100."]}